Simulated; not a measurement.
{"formula": "C10H8N2O7P2Sn3", "space_group": "P-1", "property": "Mössbauer parameters", "of": {"nucleus": "119Sn"}, "method": {"name": "r²SCAN+rVV10", "program": "dft", "known_error": "In our tests its isomer shifts missed 27 measured ones by 0.12 mm/s on average, and its splittings were typically a quarter off, and too large for tin(II)."}, "notes": ["The parameters are for atoms at rest. Velocities are for the γ ray of 23.87 keV. The splitting has the sign of eQVzz, for the excited level's tabulated quadrupole moment Q of −132 mb (Stone, IAEA, INDC(NDS)-0833, 2021). A site's number counts its element's sites in the structure's order.", "The isomer shift is against CaSnO₃ or SnO₂, from the density at the nucleus by a straight line that is fitted to the measured shifts of 27 sites. How well it ranks similar crystals hasn't been tested.", "Spin–orbit coupling is left out, which can move the gradients at and beside Sn. In our tests it moved some heavy elements' by next to nothing, and Bi's in Bi₂Se₃ by over half.", "The remaining notes are on the crystal's structure and ground state.", "The gap in r²SCAN+rVV10 is typically 20 to 30% too narrow, by our tests."], "values": {"sites": {"Sn1": {"isomer_shift_mm_per_s": 2.96, "quadrupole_splitting_mm_per_s": 2.3, "Vzz_1e21_V_per_m2": -27.6, "asymmetry": 0.23, "Vzz_axis": "at 36° to its shortest bond (to O)"}, "Sn2": {"isomer_shift_mm_per_s": 2.89, "quadrupole_splitting_mm_per_s": 2.17, "Vzz_1e21_V_per_m2": -25.9, "asymmetry": 0.26, "Vzz_axis": "at 38° to its shortest bond (to O)"}, "Sn3": {"isomer_shift_mm_per_s": 2.99, "quadrupole_splitting_mm_per_s": 2.39, "Vzz_1e21_V_per_m2": -28.7, "asymmetry": 0.16, "Vzz_axis": "at 38° to its shortest bond (to O)"}}, "mean_isomer_shift_mm_per_s": 2.95}, "structure": {"cell": {"a": 6.977, "b": 9.885, "c": 12.613, "alpha": 104.8, "beta": 90.34, "gamma": 110.47}, "sites": [["N", "2i", 0.0273, 0.2929, 0.3637], ["N", "2i", 0.2233, 0.2874, 0.9054], ["H", "2i", 0.0587, 0.3964, 0.6466], ["H", "2i", 0.1318, 0.2989, 0.0616], ["H", "2i", 0.2036, 0.5738, 0.1115], ["H", "2i", 0.2373, 0.6715, 0.6691], ["H", "2i", 0.3056, 0.2761, 0.3979], ["H", "2i", 0.3249, 0.2977, 0.7532], ["H", "2i", 0.402, 0.5719, 0.7896], ["H", "2i", 0.5102, 0.5469, 0.4154], ["Sn", "2i", 0.1427, 0.9768, 0.6109], ["Sn", "2i", 0.1482, 0.0121, 0.8904], ["Sn", "2i", 0.3984, 0.0149, 0.2445], ["C", "2i", 0.028, 0.5345, 0.3629], ["C", "2i", 0.0718, 0.6178, 0.6493], ["C", "2i", 0.1912, 0.3633, 1.0032], ["C", "2i", 0.2315, 0.3524, 0.3866], ["C", "2i", 0.2313, 0.5163, 0.031], ["C", "2i", 0.2412, 0.5974, 0.3879], ["C", "2i", 0.2961, 0.3622, 0.8308], ["C", "2i", 0.3076, 0.5952, 0.954], ["C", "2i", 0.3444, 0.5027, 0.3975], ["C", "2i", 0.3395, 0.5151, 0.8517], ["P", "2i", 0.3645, 0.7953, 0.9855], ["P", "2i", 0.3777, 0.7979, 0.4175], ["O", "2i", 0.2506, 0.8183, 0.8925], ["O", "2i", 0.2828, 0.8484, 0.3328], ["O", "2i", 0.2886, 0.8368, 0.0983], ["O", "2i", 0.3234, 0.0212, 0.7571], ["O", "2i", 0.334, 0.8622, 0.5355], ["O", "2i", 0.4022, 0.1285, 0.014], ["O", "2i", 0.3951, 0.1778, 0.5856]], "relaxed_in": "r²SCAN+rVV10", "starting_structure": "a measured one from the Crystallography Open Database"}, "ground_state": {"method": "r²SCAN+rVV10", "program": "dft", "energy_above_hull_meV_per_atom": 174, "magnetic_order": "none"}, "notes_on_the_results": {"notes": ["By Löwdin's projections, Sn1's valence shell holds 1.66 s and 1.45 p electrons, of which the p orbital along the axis of Vzz holds 0.69 electrons, and the two across it 0.38 each on average; Sn2's valence shell holds 1.62 s and 1.48 p electrons, of which the p orbital along the axis of Vzz holds 0.69 electrons, and the two across it 0.40 each on average; Sn3's valence shell holds 1.69 s and 1.39 p electrons, of which the p orbital along the axis of Vzz holds 0.69 electrons, and the two across it 0.35 each on average. These counts move charge from anions to cations, so they compare only between sites with like neighbours, and to about 0.03 electron. In our tests such counts followed large changes of a gradient, but not always those of about 10%. In a few test crystals an s electron was worth about +3.6 mm/s of shift, and a p electron −0.4."]}, "run_times": {"this_property": ["r²SCAN+rVV10 single point with electric field gradients (64 atoms, 64 k-points): 75 s on 16 vCPUs (Intel Xeon).", "r²SCAN+rVV10 single point (64 atoms, 64 k-points): 83 s on 16 vCPUs (AMD EPYC).", "Together these used 42 vCPU-minutes."]}}